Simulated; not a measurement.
{"formula": "Cu2AuAsSe4", "space_group": "I-42m", "property": "band gap", "method": {"name": "HSE06, without phonons or spin–orbit coupling, but for the values that name the coupling", "program": "dft", "known_error": "In our tests HSE06 closed several narrow gaps, of up to 0.3 eV, and an optical one of 0.75 eV. A zero can also be false where the real crystal has a lower symmetry."}, "notes": ["The calculation keeps the crystal's symmetry, so it could miss a gap that needs orbitals or charges to order, or atoms to pair.", "The remaining notes are on the crystal's structure and ground state.", "r²SCAN puts Cu's and Ag's filled d levels too high, so such a compound's gap is typically 0.6 to 1.1 eV too narrow, and can close."], "structure": {"cell": {"a": 5.747, "c": 10.959}, "sites": [["Cu", "4d", 0, 0.5, 0.25], ["Au", "2a", 0, 0, 0], ["As", "2b", 0, 0, 0.5], ["Se", "8i", 0.2389, 0.2389, 0.3653]], "relaxed_in": "r²SCAN", "starting_structure": "a calculated one from the Alexandria database"}, "values": {"band_gap_eV": 0.0, "band_gap_with_spin_orbit_eV": 0.0}, "ground_state": {"method": "r²SCAN", "program": "dft", "energy_above_hull_meV_per_atom": 67, "band_gap_eV": 0.0, "band_gap_with_spin_orbit_eV": 0.0, "magnetic_order": "none"}, "notes_on_the_results": {"notes": ["The bands touch, cross or nearly do, so any gap is under 0.05 eV.", "The band edges aren't followed once the gap has closed, so how far the bands overlap or have crossed is unknown.", "When HSE06 is made self-consistent with spin–orbit coupling, any gap is still under 0.05 eV."]}, "run_times": {"this_property": ["HSE06 single point with band energies (8 atoms, 75 k-points, bands at 6 k-points): 1.7 min on 16 vCPUs (AMD EPYC).", "HSE06 single point (8 atoms, 75 k-points): 44 s on 16 vCPUs (AMD EPYC).", "HSE06+SOC single point with band energies (8 atoms, 75 k-points, bands at 2 k-points): 4.1 min on 32 vCPUs (AMD EPYC).", "Together these used 2.8 vCPU-hours."]}}